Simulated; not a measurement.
{"material": "amorphous SiO₂/largely crystalline HfO₂ with an oxide layer of 50% Tc and 50% Yb", "family": "dipole layers between amorphous silica and largely crystalline hafnia", "design": {"dopant": "Tc", "codopant": "Yb", "share": 50}, "added_cations_1e14_per_cm2": {"Tc": 3.63, "Yb": 3.63}, "method": "Learned potentials made this structure. NEP89 quenched the two films, and PET-MAD relaxed them, and then, with every mass set to 25 u, melted the middle of the stack at 5000 K, held it at 3200 K for 4.5 ps, cooled it to 1400 K in 9 ps and then to 100 K, and relaxed it. r²SCAN in VASP at 420 eV (PAW, Γ point, dipole correction) then relaxed it for up to 12 steps, towards 0.12 eV/Å. Atoms tagged 0 stayed where the potentials put them, and those tagged 2 moved as one body. A threshold shift is the vacuum step of a blank, which is the same stack with a layer of HfO₂, less this stack's. The learned potential is poor for open 4f shells, so it melted Lu in place of Yb, and only the DFT relaxation tells the two apart. There Yb is trivalent, with its 4f electrons held in the core, so their levels are left out of the gap. In trials with Tc alone, no chain of bonds joined the silica to the hafnia in 8 of 11 cells. The shift of such a cell is that of two separate faces with the oxide between them, and not of a bonded gate stack. Our DFT code has no PAW file of Eu, Gd or Yb with 4f in the core, so VASP calculated these cells. The undoped ones are our DFT code's.", "check_against_measurements": "This method missed its check: for six elements, differences between mean shifts were 0.32 V off, where 0.25 was allowed and predicting no change gives 0.44. That supports a large change's direction, and not its size. The other quantities are unchecked. No measured shift was compared for Tc. No measured shift was compared for Yb.", "limits": "There is no silicon channel, gate metal or fixed charge, and the layer was put at the interface by hand. The potentials have no explicit long-range electrostatics. PET-MAD's energies favour large dipoles more than r²SCAN's do, so it probably exaggerates differences between layers. The slab's free faces can set its gap. The melt's height is fixed by an assumed volume for each oxide, which the added thickness mostly repeats.", "note": "This is one small glass. Its step scatters from glass to glass by 0.6 to 1.2 V, depending on the layer, so only the mean of many is a prediction. A state's shares are of its weight inside VASP's PAW spheres, and another division would give other shares.", "zero_of_the_shifts": "The blank only adds HfO₂ to HfO₂, which should shift nothing, yet its vacuum step lies 0.26 ± 0.05 V from that of the stack with no layer, for an unknown cause. So the zero of these shifts is unsure by about that much, and those from the blank were mostly more negative than the measured ones.", "r2SCAN": {"vacuum_step_hafnia_less_silica_eV": -1.375, "slab_gap_eV": 1.583, "highest_filled_state_shares": {"O": 0.93, "Si": 0.0, "Hf": 0.07, "Tc": 0.0, "Yb": 0.0}, "lowest_empty_state_shares": {"O": 0.37, "Si": 0.0, "Hf": 0.01, "Tc": 0.61, "Yb": 0.0}, "threshold_shift_V": 0.641, "largest_force_left_eV_per_angstrom": 0.221, "dopants": {"Tc": {"effective_coordination_number": 3.96, "oxygen_bond_angstrom": 1.721, "share_of_its_oxygens_on_Si": 0.18, "share_of_its_oxygens_on_Hf": 0.18}, "Yb": {"effective_coordination_number": 4.7, "oxygen_bond_angstrom": 2.16, "share_of_its_oxygens_on_Si": 0.41, "share_of_its_oxygens_on_Hf": 0.47}}, "Si_O_Si_bridges": 41, "oxygens_on_one_Si": 14, "O_O_bonds": 0}, "structure_from_the_learned_potentials": {"cell_angstrom": [10.5, 10.5, 31.0], "elements": "O O Si O O O O O O O Si O O O Si Si O O Si Si O O Si Si O O Si O Si Si O Si Si Si Si Si O Si Si O Si O Si O O O O O Si O O O O O O Si O O O O O O O Si O O Si O O O O O O Hf Hf Hf O O O Hf O O O O O Hf O O O Hf Hf Hf O O O Hf O O O O O Hf O O O O O O O Hf O O O O Hf O Hf O O Hf Hf O O O Hf O O O O O Hf O Hf Hf Hf Hf O Hf O O O Hf O Hf Tc O Tc O O O O O O Tc O Yb Yb O O O O Yb Tc O O O O O O Yb O O", "tags": "1010001011010010111101101000001110001111111110101111000010000010000101112211222121112211111212222121121221212212111112122111222222211112111222211111111111111111111111111111", "positions_angstrom": [[8.39, 8.663, 10.132], [10.096, 2.97, 6.164], [1.006, 9.975, 11.289], [10.276, 7.886, 8.288], [8.275, 9.634, 7.644], [0.673, 5.413, 7.406], [8.221, 4.934, 10.481], [6.567, 9.819, 5.499], [1.128, 6.332, 9.85], [10.265, 9.092, 11.87], [7.968, 6.648, 6.513], [8.18, 8.17, 12.863], [10.433, 0.871, 7.709], [6.603, 4.826, 8.505], [8.673, 9.162, 11.618], [10.237, 1.318, 6.154], [8.432, 6.664, 15.266], [4.193, 10.049, 16.658], [0.028, 2.325, 12.309], [2.219, 5.524, 10.736], [8.426, 7.992, 5.658], [3.829, 2.346, 11.258], [3.274, 3.601, 16.849], [3.906, 7.888, 8.063], [3.617, 6.311, 10.866], [9.047, 0.356, 5.53], [1.273, 0.52, 8.54], [5.052, 3.951, 6.684], [8.095, 9.594, 6.031], [8.754, 8.41, 8.596], [8.132, 2.304, 10.4], [4.727, 7.458, 10.76], [3.158, 2.694, 9.802], [2.573, 0.771, 6.0], [4.541, 2.48, 7.135], [5.128, 10.182, 6.165], [4.767, 8.369, 12.065], [5.303, 9.699, 17.745], [7.768, 1.661, 11.856], [6.284, 2.076, 12.352], [6.655, 5.202, 10.097], [6.16, 6.702, 10.472], [5.076, 3.124, 11.984], [2.593, 4.19, 9.869], [1.698, 5.306, 12.218], [2.347, 10.496, 7.436], [8.963, 2.168, 12.877], [4.578, 6.407, 7.915], [9.101, 3.611, 10.103], [7.17, 3.976, 14.316], [5.718, 4.196, 10.964], [10.356, 3.444, 11.121], [7.896, 7.128, 8.082], [5.435, 1.147, 6.846], [3.135, 2.264, 6.339], [9.962, 4.317, 7.127], [1.077, 2.597, 13.454], [4.354, 2.448, 8.741], [2.32, 7.533, 7.825], [6.473, 6.124, 6.156], [8.878, 5.3, 6.403], [1.109, 0.936, 5.319], [4.28, 8.428, 9.53], [0.96, 6.769, 8.3], [9.624, 3.639, 8.573], [4.681, 8.892, 7.05], [5.628, 5.337, 7.307], [1.914, 1.772, 9.341], [3.78, 10.468, 5.24], [7.898, 0.049, 11.824], [3.443, 7.366, 14.062], [1.012, 9.885, 9.664], [5.776, 5.8, 23.749], [7.03, 2.298, 25.33], [8.558, 1.124, 20.259], [3.483, 0.637, 20.142], [8.499, 5.802, 23.935], [5.776, 2.299, 23.748], [5.738, 0.55, 25.705], [3.349, 4.116, 20.42], [5.737, 7.555, 25.705], [1.832, 0.385, 21.641], [9.703, 0.911, 21.998], [2.086, 9.616, 14.402], [0.484, 4.051, 25.697], [9.615, 7.551, 24.223], [4.417, 3.838, 13.31], [9.049, 7.592, 22.133], [1.649, 4.461, 21.418], [7.413, 8.801, 22.036], [1.18, 2.15, 18.343], [7.033, 9.297, 25.33], [3.887, 5.85, 19.757], [3.251, 2.301, 23.944], [5.779, 9.296, 23.747], [9.613, 4.051, 24.222], [0.484, 0.55, 25.697], [9.79, 3.957, 22.145], [8.5, 9.3, 23.936], [2.294, 0.562, 18.456], [0.34, 5.857, 16.843], [4.363, 7.553, 24.235], [8.07, 3.958, 16.871], [8.18, 7.549, 25.753], [2.925, 4.051, 25.757], [3.931, 7.74, 22.192], [5.737, 4.053, 25.705], [0.981, 8.063, 18.299], [8.178, 4.051, 25.749], [1.775, 9.3, 25.33], [2.23, 2.334, 20.241], [0.483, 7.55, 25.697], [0.213, 7.337, 14.062], [3.147, 9.11, 20.214], [5.768, 2.242, 21.668], [6.397, 7.788, 20.791], [2.193, 8.948, 22.023], [0.526, 5.795, 23.741], [5.9, 6.569, 15.843], [1.777, 5.798, 25.329], [7.032, 5.801, 25.33], [6.611, 5.491, 18.506], [7.327, 2.783, 20.566], [4.538, 3.845, 22.073], [9.614, 0.552, 24.224], [3.248, 9.303, 23.944], [2.924, 0.551, 25.759], [3.249, 5.802, 23.943], [0.523, 2.299, 23.742], [8.18, 0.549, 25.752], [4.364, 0.552, 24.236], [10.228, 5.811, 19.572], [6.697, 7.093, 17.483], [8.664, 0.157, 17.3], [4.512, 7.6, 20.255], [4.365, 4.053, 24.233], [10.236, 2.29, 19.77], [0.673, 2.286, 21.643], [7.2, 0.173, 21.463], [0.525, 9.296, 23.742], [8.496, 2.3, 23.936], [1.777, 2.3, 25.329], [2.923, 7.551, 25.758], [0.124, 5.766, 21.629], [3.44, 8.938, 13.428], [7.797, 1.645, 18.23], [10.362, 6.818, 18.135], [2.408, 9.45, 11.868], [6.852, 9.502, 17.17], [4.659, 9.887, 14.06], [9.974, 3.974, 14.955], [4.499, 0.705, 21.999], [2.505, 3.87, 18.264], [9.175, 7.894, 14.389], [4.75, 2.601, 19.862], [2.278, 0.164, 16.3], [5.265, 4.78, 15.165], [9.257, 9.285, 15.42], [8.787, 7.504, 17.772], [3.125, 4.733, 15.68], [4.917, 3.476, 16.925], [6.485, 3.367, 18.576], [8.449, 3.344, 15.317], [0.513, 0.963, 11.612], [5.161, 0.102, 19.069], [1.181, 7.42, 21.485], [8.356, 1.63, 15.537], [5.1, 8.1, 18.269], [9.045, 10.064, 19.117], [2.267, 4.191, 13.78], [0.096, 0.943, 17.091], [2.432, 2.285, 16.351]]}, "structure_after_r2SCAN": {"cell_angstrom": [10.5, 10.5, 31.0], "elements": "O O Si O O O O O O O Si O O O Si Si O O Si Si O O Si Si O O Si O Si Si O Si Si Si Si Si O Si Si O Si O Si O O O O O Si O O O O O O Si O O O O O O O Si O O Si O O O O O O Hf Hf Hf O O O Hf O O O O O Hf O O O Hf Hf Hf O O O Hf O O O O O Hf O O O O O O O Hf O O O O Hf O Hf O O Hf Hf O O O Hf O O O O O Hf O Hf Hf Hf Hf O Hf O O O Hf O Hf Tc O Tc O O O O O O Tc O Yb Yb O O O O Yb Tc O O O O O O Yb O O", "tags": "1010001011010010111101101000001110001111111110101111000010000010000101112211222121112211111212222121121221212212111112122111222222211112111222211111111111111111111111111111", "positions_angstrom": [[8.41, 8.658, 10.138], [10.096, 2.97, 6.164], [1.047, 9.994, 11.309], [10.276, 7.886, 8.288], [8.275, 9.634, 7.644], [0.673, 5.413, 7.406], [8.225, 4.949, 10.476], [6.567, 9.819, 5.499], [1.12, 6.321, 9.85], [10.291, 9.119, 11.882], [7.968, 6.648, 6.513], [8.219, 8.181, 12.878], [10.433, 0.871, 7.709], [6.603, 4.826, 8.505], [8.702, 9.174, 11.617], [10.237, 1.318, 6.154], [8.527, 6.602, 15.177], [4.254, 10.045, 16.733], [0.051, 2.344, 12.304], [2.217, 5.527, 10.741], [8.426, 7.992, 5.658], [3.843, 2.351, 11.265], [3.351, 3.59, 16.915], [3.906, 7.888, 8.063], [3.593, 6.355, 10.864], [9.047, 0.356, 5.53], [1.273, 0.52, 8.54], [5.052, 3.951, 6.684], [8.095, 9.594, 6.031], [8.754, 8.41, 8.596], [8.147, 2.315, 10.41], [4.724, 7.478, 10.756], [3.165, 2.692, 9.808], [2.573, 0.771, 6.0], [4.541, 2.48, 7.135], [5.128, 10.182, 6.165], [4.788, 8.392, 12.066], [5.36, 9.708, 17.835], [7.791, 1.664, 11.865], [6.308, 2.08, 12.361], [6.657, 5.208, 10.098], [6.149, 6.704, 10.48], [5.096, 3.123, 11.991], [2.615, 4.196, 9.886], [1.72, 5.296, 12.231], [2.347, 10.496, 7.436], [8.992, 2.16, 12.888], [4.578, 6.407, 7.915], [9.107, 3.622, 10.104], [7.224, 3.875, 14.424], [5.729, 4.195, 10.964], [10.36, 3.468, 11.125], [7.896, 7.128, 8.082], [5.435, 1.147, 6.846], [3.135, 2.264, 6.339], [9.962, 4.317, 7.127], [1.108, 2.641, 13.437], [4.354, 2.448, 8.741], [2.32, 7.533, 7.825], [6.473, 6.124, 6.156], [8.878, 5.3, 6.403], [1.109, 0.936, 5.319], [4.292, 8.445, 9.522], [0.96, 6.769, 8.3], [9.624, 3.639, 8.573], [4.681, 8.892, 7.05], [5.628, 5.337, 7.307], [1.916, 1.781, 9.334], [3.78, 10.468, 5.24], [7.912, 0.051, 11.822], [3.519, 7.377, 14.1], [1.046, 9.89, 9.68], [5.879, 5.878, 23.823], [7.134, 2.376, 25.404], [8.647, 1.169, 20.354], [3.575, 0.706, 20.234], [8.602, 5.88, 24.01], [5.88, 2.376, 23.822], [5.842, 0.627, 25.779], [3.446, 4.17, 20.496], [5.84, 7.633, 25.779], [1.929, 0.472, 21.739], [9.797, 0.991, 22.085], [2.215, 9.655, 14.477], [0.587, 4.128, 25.771], [9.718, 7.628, 24.298], [4.469, 3.849, 13.326], [9.131, 7.657, 22.232], [1.748, 4.557, 21.461], [7.502, 8.876, 22.126], [1.272, 2.167, 18.447], [7.136, 9.375, 25.404], [3.971, 5.912, 19.87], [3.354, 2.379, 24.019], [5.882, 9.373, 23.821], [9.716, 4.128, 24.296], [0.588, 0.628, 25.772], [9.908, 4.041, 22.227], [8.604, 9.377, 24.011], [2.398, 0.598, 18.566], [0.39, 5.775, 16.921], [4.466, 7.631, 24.309], [8.155, 3.874, 16.97], [8.283, 7.626, 25.828], [3.028, 4.128, 25.831], [4.008, 7.808, 22.291], [5.84, 4.13, 25.78], [1.015, 8.128, 18.115], [8.281, 4.128, 25.823], [1.879, 9.377, 25.404], [2.312, 2.4, 20.327], [0.586, 7.628, 25.772], [0.29, 7.412, 14.055], [3.25, 9.185, 20.332], [5.858, 2.312, 21.753], [6.483, 7.902, 20.857], [2.285, 9.04, 22.118], [0.63, 5.872, 23.815], [6.015, 6.523, 15.948], [1.88, 5.876, 25.403], [7.135, 5.878, 25.404], [6.707, 5.483, 18.593], [7.409, 2.815, 20.632], [4.617, 3.903, 22.152], [9.717, 0.629, 24.298], [3.352, 9.381, 24.019], [3.028, 0.629, 25.834], [3.352, 5.88, 24.017], [0.627, 2.376, 23.817], [8.283, 0.627, 25.826], [4.468, 0.629, 24.31], [10.36, 5.975, 19.639], [6.729, 7.094, 17.598], [8.738, 0.139, 17.434], [4.593, 7.66, 20.372], [4.468, 4.131, 24.307], [10.325, 2.32, 19.861], [0.759, 2.363, 21.723], [7.295, 0.25, 21.57], [0.629, 9.373, 23.817], [8.6, 2.377, 24.01], [1.881, 2.378, 25.403], [3.026, 7.628, 25.832], [0.248, 5.852, 21.73], [3.533, 8.948, 13.476], [7.889, 1.632, 18.329], [10.433, 6.843, 18.126], [2.434, 9.483, 11.937], [6.923, 9.49, 17.294], [4.785, 9.846, 14.103], [10.043, 3.882, 15.043], [4.597, 0.78, 22.09], [2.605, 3.886, 18.34], [9.232, 7.89, 14.382], [4.839, 2.64, 19.954], [2.309, 0.129, 16.426], [5.346, 4.762, 15.19], [9.28, 9.221, 15.484], [8.836, 7.451, 17.765], [3.21, 4.703, 15.727], [4.994, 3.467, 16.984], [6.57, 3.36, 18.649], [8.524, 3.267, 15.415], [0.54, 0.986, 11.607], [5.222, 0.138, 19.143], [1.263, 7.52, 21.577], [8.441, 1.555, 15.625], [5.134, 8.115, 18.369], [9.107, 10.064, 19.252], [2.316, 4.214, 13.808], [0.173, 0.917, 17.228], [2.487, 2.27, 16.46]]}, "run_times": ["melt and quench of 2 cells with the learned potential PET-MAD, 64 runs (172 atoms): 3,918 to 6,129 s each on 4 vCPUs (AMD EPYC).", "r²SCAN relaxation in VASP, 125 runs (172 atoms): 1,512 to 23,569 s each on 16 vCPUs (AMD EPYC, Intel Xeon).", "HSE06 single point in VASP, 4 runs (172 atoms): 1,584 to 2,868 s each on 16 vCPUs (AMD EPYC).", "r²SCAN relaxation in VASP, with no result as it passed its time limit, 2 runs: 24,004 s each on 16 vCPUs (AMD EPYC)."]}